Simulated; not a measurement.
{"material": "amorphous SiO₂/largely crystalline HfO₂ with an oxide layer of 75% Mo and 25% Tc", "family": "dipole layers between amorphous silica and largely crystalline hafnia", "design": {"dopant": "Tc", "codopant": "Mo", "share": 75}, "added_cations_1e14_per_cm2": {"Mo": 5.44, "Tc": 1.81}, "method": "Learned potentials made this structure. NEP89 quenched the two films, and PET-MAD relaxed them, and then, with every mass set to 25 u, melted the middle of the stack at 5000 K, held it at 3200 K for 4.5 ps, cooled it to 1400 K in 9 ps and then to 100 K, and relaxed it. r²SCAN at 500 eV (PAW, Γ point, dipole correction) then relaxed it for up to 12 steps, towards 0.12 eV/Å. Atoms tagged 0 stayed where the potentials put them, and those tagged 2 moved as one body. The undoped stacks' and crystalline oxides' values were calculated beforehand in the DFT code, with the same PAW files. A threshold shift is the vacuum step of a blank, which is the same stack with a layer of HfO₂, less this stack's. In trials with Tc alone, no chain of bonds joined the silica to the hafnia in 8 of 11 cells. The shift of such a cell is that of two separate faces with the oxide between them, and not of a bonded gate stack.", "check_against_measurements": "This method missed its check: for six elements, differences between mean shifts were 0.32 V off, where 0.25 was allowed and predicting no change gives 0.44. That supports a large change's direction, and not its size. The other quantities are unchecked. No measured shift was compared for Mo. No measured shift was compared for Tc.", "limits": "There is no silicon channel, gate metal or fixed charge, and the layer was put at the interface by hand. The potentials have no explicit long-range electrostatics. PET-MAD's energies favour large dipoles more than r²SCAN's do, so it probably exaggerates differences between layers. The slab's free faces can set its gap. The melt's height is fixed by an assumed volume for each oxide, which the added thickness mostly repeats.", "note": "This is one small glass. Its step scatters from glass to glass by 0.6 to 1.2 V, depending on the layer, so only the mean of many is a prediction. A state's shares are as the DFT code divides it among the atoms, and another division would give other shares.", "zero_of_the_shifts": "The blank only adds HfO₂ to HfO₂, which should shift nothing, yet its vacuum step lies 0.26 ± 0.05 V from that of the stack with no layer, for an unknown cause. So the zero of these shifts is unsure by about that much, and those from the blank were mostly more negative than the measured ones.", "r2SCAN": {"vacuum_step_hafnia_less_silica_eV": -1.087, "slab_gap_eV": 1.242, "highest_filled_state_shares": {"O": 0.96, "Si": 0.0, "Hf": 0.04, "Mo": 0.0, "Tc": 0.0}, "lowest_empty_state_shares": {"O": 0.47, "Si": 0.0, "Hf": 0.02, "Mo": 0.02, "Tc": 0.49}, "threshold_shift_V": -0.341, "largest_force_left_eV_per_angstrom": 0.097, "dopants": {"Mo": {"effective_coordination_number": 3.88, "oxygen_bond_angstrom": 1.785, "share_of_its_oxygens_on_Si": 0.08, "share_of_its_oxygens_on_Hf": 0.5}, "Tc": {"effective_coordination_number": 4.25, "oxygen_bond_angstrom": 1.745, "share_of_its_oxygens_on_Si": 0.0, "share_of_its_oxygens_on_Hf": 0.56}}, "Si_O_Si_bridges": 47, "oxygens_on_one_Si": 2, "O_O_bonds": 0}, "structure_from_the_learned_potentials": {"cell_angstrom": [10.5, 10.5, 31.0], "elements": "O Si Si Si O O O Si O O O Si Si O Si O Si Si Si O Si O O Si O O O Si Si O O O O O Si O O Si O O Si O O O O Si O O Si O O O O Si O Si O O O Si Si O O Si O O O O O O O O O O O O O O O Hf O O O Hf O O O Hf O O Hf O Hf O O O O Hf O O O Hf O O Hf O O Hf Hf Hf O O O Hf O Hf O O O O O Hf Hf Hf Hf O O O Hf Hf O O Hf O O O Hf Hf Hf O Hf O O O O Mo O O O Mo O O Tc Mo Tc Mo O O O O O O O O O O Mo O O O O O O O O O Mo", "tags": "001111000001101110010001101001100011101001111100110101001111100011011110122121111112121212212111211222211221211221212212121221111222122211212221111111111111111111111111111111111", "positions_angstrom": [[3.377, 3.662, 5.764], [4.443, 4.417, 6.748], [7.256, 6.695, 8.852], [4.123, 1.114, 12.011], [5.5, 2.258, 17.466], [1.608, 6.359, 11.857], [4.053, 10.207, 8.213], [3.452, 9.07, 7.21], [10.32, 10.194, 5.578], [0.429, 7.787, 6.861], [9.6, 4.135, 7.076], [3.667, 8.839, 11.84], [4.961, 10.14, 9.565], [0.727, 4.237, 5.12], [5.018, 3.854, 12.236], [4.707, 0.941, 10.495], [0.98, 7.747, 11.265], [1.226, 7.245, 8.209], [0.24, 4.218, 8.194], [3.72, 4.755, 12.66], [5.361, 7.169, 6.692], [0.87, 9.965, 8.033], [9.397, 2.346, 5.087], [8.589, 8.282, 12.452], [0.785, 1.29, 9.87], [4.699, 8.564, 6.306], [8.462, 2.428, 11.385], [9.644, 3.925, 5.489], [10.428, 0.563, 8.708], [2.059, 8.924, 11.585], [9.105, 10.434, 9.34], [4.219, 6.012, 6.625], [7.773, 5.666, 7.72], [6.551, 6.678, 5.7], [1.55, 2.275, 10.915], [4.971, 3.653, 10.632], [9.983, 3.781, 9.535], [0.819, 9.331, 6.532], [4.899, 2.324, 12.792], [2.749, 7.837, 8.048], [1.814, 3.294, 5.967], [8.25, 7.949, 9.115], [2.551, 1.501, 11.897], [4.139, 10.134, 12.712], [6.407, 4.646, 12.512], [3.201, 6.052, 11.842], [6.019, 4.172, 6.355], [0.948, 5.666, 8.306], [7.942, 9.421, 9.75], [6.537, 10.018, 9.224], [9.992, 1.498, 7.454], [10.106, 7.991, 12.042], [1.41, 1.772, 5.557], [3.727, 4.214, 9.783], [2.364, 9.515, 6.082], [7.235, 5.285, 6.21], [3.965, 7.364, 12.446], [2.375, 3.397, 10.099], [0.702, 7.738, 9.674], [9.589, 3.573, 11.091], [7.472, 5.595, 11.742], [4.112, 3.984, 8.273], [5.928, 7.349, 8.22], [10.37, 1.303, 5.873], [6.961, 5.916, 10.232], [0.449, 3.071, 11.805], [1.483, 3.366, 7.565], [7.941, 9.266, 11.357], [4.478, 8.864, 10.436], [8.95, 4.939, 11.65], [3.534, 5.764, 10.257], [8.346, 4.826, 5.094], [5.67, 4.34, 19.214], [3.332, 5.307, 24.096], [10.331, 0.056, 24.093], [0.848, 2.942, 19.661], [6.83, 7.835, 23.905], [5.656, 1.188, 15.29], [3.431, 0.83, 17.017], [3.57, 7.878, 21.839], [5.063, 6.536, 22.258], [4.168, 9.073, 15.94], [9.583, 1.051, 13.752], [10.332, 3.833, 25.481], [5.243, 9.067, 21.602], [8.58, 2.54, 25.853], [8.524, 6.59, 22.23], [1.581, 1.17, 24.375], [1.914, 8.797, 17.656], [5.08, 7.792, 25.861], [3.332, 3.832, 25.478], [3.311, 1.585, 19.701], [5.083, 1.169, 24.375], [1.768, 6.73, 22.294], [10.338, 4.532, 21.292], [8.674, 1.413, 22.297], [3.33, 2.581, 23.892], [4.626, 0.205, 20.485], [2.791, 9.373, 20.65], [1.585, 4.98, 25.912], [3.331, 0.054, 24.089], [8.581, 6.425, 24.392], [1.58, 2.539, 25.846], [9.583, 9.896, 16.532], [10.217, 2.54, 21.551], [8.582, 10.236, 25.909], [10.332, 5.309, 24.1], [6.848, 2.297, 21.745], [10.33, 9.089, 25.488], [7.128, 2.915, 18.579], [8.208, 5.449, 18.933], [5.081, 2.538, 25.847], [10.324, 2.585, 23.894], [1.812, 7.927, 19.464], [5.082, 4.979, 25.911], [10.434, 6.5, 21.601], [10.322, 7.836, 23.906], [8.578, 7.793, 25.867], [6.147, 7.135, 17.644], [6.83, 2.583, 23.893], [7.022, 9.222, 16.162], [8.581, 1.173, 24.378], [6.97, 7.93, 21.766], [5.083, 6.421, 24.389], [6.833, 3.832, 25.48], [1.042, 1.063, 17.623], [0.509, 6.298, 19.578], [6.341, 6.618, 20.233], [5.766, 0.241, 17.112], [3.331, 9.088, 25.484], [6.833, 5.308, 24.097], [1.582, 10.235, 25.906], [10.077, 10.042, 21.756], [5.08, 10.235, 25.907], [1.578, 7.793, 25.859], [8.583, 4.981, 25.913], [9.983, 4.501, 19.077], [9.553, 0.851, 18.117], [6.831, 9.087, 25.487], [0.997, 1.105, 22.142], [1.581, 6.422, 24.389], [6.832, 0.055, 24.093], [3.329, 7.833, 23.904], [9.855, 0.614, 20.061], [8.782, 7.671, 17.597], [6.046, 2.962, 15.657], [5.219, 1.192, 22.243], [0.28, 8.447, 20.801], [3.432, 4.439, 20.771], [8.609, 8.6, 15.787], [8.644, 8.903, 13.973], [8.366, 3.127, 20.397], [2.737, 9.841, 16.435], [4.996, 5.08, 20.682], [7.432, 7.087, 18.689], [8.154, 1.711, 13.128], [7.486, 2.905, 14.361], [5.94, 4.081, 21.822], [9.239, 2.799, 18.046], [10.378, 5.105, 17.193], [4.831, 3.989, 15.114], [5.011, 9.908, 18.726], [3.401, 6.934, 20.031], [2.689, 3.508, 17.626], [7.575, 0.849, 17.81], [0.118, 7.475, 15.475], [2.135, 2.219, 18.545], [7.693, 8.495, 19.745], [1.775, 10.085, 15.103], [7.151, 3.919, 16.768], [6.184, 1.603, 19.98], [10.207, 4.889, 14.34], [8.161, 6.658, 15.424], [8.33, 9.338, 22.109], [7.663, 6.97, 12.556], [7.02, 0.472, 13.02], [9.835, 5.901, 15.636]]}, "structure_after_r2SCAN": {"cell_angstrom": [10.5, 10.5, 31.0], "elements": "O Si Si Si O O O Si O O O Si Si O Si O Si Si Si O Si O O Si O O O Si Si O O O O O Si O O Si O O Si O O O O Si O O Si O O O O Si O Si O O O Si Si O O Si O O O O O O O O O O O O O O O Hf O O O Hf O O O Hf O O Hf O Hf O O O O Hf O O O Hf O O Hf O O Hf Hf Hf O O O Hf O Hf O O O O O Hf Hf Hf Hf O O O Hf Hf O O Hf O O O Hf Hf Hf O Hf O O O O Mo O O O Mo O O Tc Mo Tc Mo O O O O O O O O O O Mo O O O O O O O O O Mo", "tags": "001111000001101110010001101001100011101001111100110101001111100011011110122121111112121212212111211222211221211221212212121221111222122211212221111111111111111111111111111111111", "positions_angstrom": [[3.377, 3.662, 5.764], [4.443, 4.417, 6.748], [7.251, 6.686, 8.86], [4.107, 1.088, 12.02], [5.461, 2.024, 17.614], [1.632, 6.315, 11.847], [4.053, 10.207, 8.213], [3.452, 9.07, 7.21], [10.32, 10.194, 5.578], [0.429, 7.787, 6.861], [9.6, 4.135, 7.076], [3.661, 8.815, 11.847], [4.953, 10.122, 9.574], [0.727, 4.237, 5.12], [5.034, 3.816, 12.239], [4.68, 0.92, 10.502], [0.986, 7.704, 11.273], [1.226, 7.245, 8.209], [0.24, 4.218, 8.194], [3.751, 4.73, 12.676], [5.361, 7.169, 6.692], [0.87, 9.965, 8.033], [9.397, 2.346, 5.087], [8.616, 8.236, 12.508], [0.79, 1.29, 9.868], [4.699, 8.564, 6.306], [8.437, 2.419, 11.411], [9.644, 3.925, 5.489], [10.428, 0.563, 8.708], [2.053, 8.888, 11.602], [9.113, 10.422, 9.354], [4.219, 6.012, 6.625], [7.773, 5.666, 7.72], [6.551, 6.678, 5.7], [1.548, 2.27, 10.921], [4.977, 3.616, 10.637], [9.976, 3.774, 9.538], [0.819, 9.331, 6.532], [4.907, 2.288, 12.798], [2.749, 7.837, 8.048], [1.814, 3.294, 5.967], [8.243, 7.936, 9.154], [2.542, 1.497, 11.912], [4.122, 10.111, 12.719], [6.426, 4.6, 12.522], [3.227, 6.025, 11.849], [6.019, 4.172, 6.355], [0.948, 5.666, 8.306], [7.959, 9.408, 9.796], [6.542, 10.003, 9.294], [9.992, 1.498, 7.454], [10.125, 7.914, 12.09], [1.41, 1.772, 5.557], [3.739, 4.194, 9.788], [2.364, 9.515, 6.082], [7.235, 5.285, 6.21], [3.975, 7.342, 12.455], [2.378, 3.395, 10.115], [0.696, 7.724, 9.683], [9.577, 3.551, 11.094], [7.476, 5.572, 11.75], [4.112, 3.984, 8.273], [5.928, 7.349, 8.22], [10.37, 1.303, 5.873], [6.964, 5.896, 10.242], [0.436, 3.052, 11.809], [1.483, 3.366, 7.565], [8.01, 9.246, 11.409], [4.46, 8.846, 10.437], [8.958, 4.92, 11.674], [3.574, 5.743, 10.27], [8.346, 4.826, 5.094], [5.566, 4.156, 19.41], [3.272, 5.141, 24.328], [10.271, -0.11, 24.325], [0.782, 2.807, 19.897], [6.771, 7.668, 24.138], [5.666, 0.973, 15.435], [3.374, 0.594, 17.192], [3.53, 7.702, 22.083], [5.001, 6.35, 22.477], [4.202, 8.816, 16.16], [9.536, 0.967, 13.73], [10.272, 3.667, 25.713], [5.198, 8.89, 21.814], [8.52, 2.373, 26.085], [8.457, 6.413, 22.466], [1.521, 1.004, 24.607], [1.935, 8.598, 17.904], [5.02, 7.626, 26.093], [3.272, 3.666, 25.71], [3.205, 1.323, 19.928], [5.023, 1.003, 24.607], [1.713, 6.557, 22.521], [10.248, 4.373, 21.54], [8.608, 1.258, 22.515], [3.27, 2.414, 24.124], [4.617, 0.039, 20.694], [2.734, 9.137, 20.868], [1.525, 4.813, 26.144], [3.271, -0.112, 24.322], [8.521, 6.259, 24.625], [1.521, 2.373, 26.078], [9.536, 9.738, 16.71], [10.157, 2.383, 21.813], [8.522, 10.07, 26.141], [10.272, 5.143, 24.332], [6.785, 2.161, 21.971], [10.27, 8.923, 25.72], [7.028, 2.741, 18.761], [8.097, 5.286, 19.07], [5.021, 2.372, 26.079], [10.264, 2.418, 24.126], [1.776, 7.7, 19.711], [5.022, 4.812, 26.143], [10.374, 6.346, 21.85], [10.262, 7.67, 24.138], [8.519, 7.627, 26.1], [6.049, 7.069, 17.886], [6.77, 2.416, 24.125], [7.027, 9.041, 16.248], [8.521, 1.006, 24.61], [6.932, 7.757, 21.996], [5.024, 6.255, 24.621], [6.773, 3.665, 25.713], [0.976, 0.962, 17.84], [0.416, 6.113, 19.82], [6.275, 6.463, 20.423], [5.758, 0.027, 17.284], [3.272, 8.921, 25.716], [6.773, 5.141, 24.33], [1.523, 10.068, 26.138], [10.012, 9.878, 21.966], [5.02, 10.068, 26.139], [1.519, 7.627, 26.092], [8.523, 4.814, 26.145], [9.867, 4.325, 19.353], [9.495, 0.687, 18.322], [6.772, 8.921, 25.719], [0.932, 0.94, 22.362], [1.522, 6.256, 24.621], [6.772, -0.112, 24.325], [3.269, 7.666, 24.136], [9.79, 0.434, 20.26], [8.646, 7.525, 17.767], [6.029, 2.75, 15.775], [5.179, 1.034, 22.459], [0.224, 8.273, 21.028], [3.374, 4.178, 21.024], [8.62, 8.453, 15.877], [8.688, 8.792, 14.066], [8.307, 2.996, 20.603], [2.762, 9.579, 16.636], [4.893, 4.91, 20.879], [7.362, 6.949, 18.903], [8.109, 1.65, 13.136], [7.428, 2.783, 14.432], [5.901, 3.954, 22.008], [9.149, 2.629, 18.272], [10.321, 4.934, 17.436], [4.775, 3.738, 15.251], [5.014, 9.752, 18.929], [3.362, 6.686, 20.286], [2.687, 3.332, 17.891], [7.526, 0.636, 18.031], [0.134, 7.382, 15.813], [2.064, 2.069, 18.801], [7.712, 8.309, 20.002], [1.776, 9.78, 15.314], [7.073, 3.709, 16.934], [6.131, 1.448, 20.201], [10.435, 4.83, 14.588], [8.237, 6.503, 15.546], [8.273, 9.17, 22.352], [7.661, 6.939, 12.582], [6.981, 0.407, 13.02], [9.907, 5.772, 15.877]]}, "run_times": ["melt and quench of 2 cells with the learned potential PET-MAD, 64 runs (177 atoms): 2,484 to 8,202 s each on 4 vCPUs (AMD EPYC, Intel Xeon).", "r²SCAN relaxation, 128 runs (177 atoms): 149 to 1,150 s each on 16 vCPUs (AMD EPYC, Intel Xeon).", "HSE06 single point, 4 runs (177 atoms): 838 to 1,922 s each on 16 vCPUs (AMD EPYC, Intel Xeon)."]}